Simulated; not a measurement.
{"formula": "MnGa2Br4Cl4", "space_group": "C2/m", "property": "effective masses", "method": {"name": "r²SCAN+U+rVV10 without spin–orbit coupling or phonons, as the bare bands' conductivity masses, averaged over each edge's carriers at 300 K", "program": "The DFT code and BoltzTraP2 26.3.1"}, "notes": ["A carrier's mass is the harmonic mean over directions.", "The distance to the next band is the least at one k-point, among the states within 0.1 eV of the edge.", "The moments are held in their order, which a real crystal may have lost at 300 K. Another order, even of nearly the same energy, can halve or double a heavy mass.", "Values are capped at 50 mₑ. A heavier mass is only rough, and the interpolation's noise can make it far too light.", "These masses can depend strongly on the U, and with the same U two codes differed by a quarter in one of our tests. Real carriers in such a crystal may hop as small polarons, which are left out.", "The remaining notes are on the crystal's structure and ground state.", "In our tests on five chlorides and bromides, the gap in r²SCAN with a U was up to 1.5 eV too narrow.", "r²SCAN+U+rVV10 can choose the wrong magnetic order, or give one to a crystal that really has none."], "caution": "Some of these results are doubtful; see the notes after them.", "structure": {"cell": {"a": 12.975, "b": 7.748, "c": 6.179, "beta": 96.04}, "sites": [["Mn", "2a", 0, 0, 0], ["Ga", "4i", 0.1815, 0, 0.6304], ["Br", "8j", 0.0928, 0.2357, 0.7664], ["Cl", "4i", 0.1658, 0, 0.2699], ["Cl", "4i", 0.3443, 0, 0.7304]], "relaxed_in": "r²SCAN+U+rVV10 (U = 1.7 eV on Mn)", "starting_structure": "a calculated one from the Open Quantum Materials Database"}, "values": {"electron_mass_mₑ": 0.57, "electron_masses_by_direction_mₑ": {"at 2° from the normal to the bc plane": 0.46, "along b": 0.53, "at 2° from c": 0.82}, "electron_density_of_states_mass_mₑ": 0.56, "effective_density_of_conduction_states_at_300_K_per_cm3": 1e+19, "distance_to_the_next_conduction_band_of_its_spin_eV": 0.47, "hole_mass_mₑ": 4.8, "hole_masses_by_direction_mₑ": {"along b": 2.2, "at 16° from [10−1]": 6.0, "at 23° from [101]": "over 50"}, "hole_density_of_states_mass_mₑ": 5.7, "effective_density_of_valence_states_at_300_K_per_cm3": 3.4e+20, "distance_to_the_next_valence_band_of_its_spin_eV": 0.32}, "ground_state": {"method": "r²SCAN+U+rVV10", "program": "dft", "energy_above_hull_meV_per_atom": 5, "magnetic_order": "antiferromagnetic"}, "notes_on_the_results": {"notes": ["Holes: 2.19 mₑ along b, 6.01 at 16° from [10−1] and 1100 at 23° from [101], with a harmonic mean of 4.81. Their density-of-states mass, with all bands and valleys, is 5.74 mₑ. At the edge's own wavevector, the next band of its spin lies 0.48 eV lower. Among the states within 0.1 eV of the edge, that vertical distance falls to about 0.32 eV.", "The magnetic cell is twice as large as the crystal's primitive cell. That folds the bands, so the next band can be the same one, brought from another wavevector.", "The remaining notes are on the crystal's structure and ground state.", "The crystal's relaxation moved far from the starting structure."], "on_the_method": {"known_error": "We have no test on magnets or on bands as narrow as its holes', whose masses depend strongly on the functional and the U, and whose real carriers often hop as small polarons."}}, "run_times": {"this_property": ["r²SCAN+U+rVV10 single point with band energies, 6 runs (22 atoms, 72 k-points, spin-polarised): from 37 s (bands at 1 k-point) to 3.1 min (bands at 320 k-points) on 16 vCPUs (Intel Xeon), summing to 9.5 min.", "BoltzTraP2, band interpolation and Boltzmann transport (22 atoms, 8 bands, 405 irreducible k-points): 3 s on 4 vCPUs (AMD EPYC).", "Together these used 2.5 vCPU-hours."]}}